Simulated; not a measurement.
{"formula": "RbTlFeCl4", "space_group": "P-1", "property": "relaxed structure and formation energy", "method": {"name": "r²SCAN+U+rVV10 (U = 2.5 eV on Fe)", "program": "our DFT code", "known_error": "On oxides and halides with a U in our tests, it missed measured formation enthalpies by 0.03 eV per atom and volumes by 2% on average. Its competing phases and elements may have used any of our builds. Put on one zero, their energies agreed within 0.13 meV per atom in nine of ten, but about one magnetic run in fifty ended in another state."}, "notes": ["A learned potential took the relaxation's first steps, and DFT finished it. No distortion of lower symmetry was looked for, except any that an order of spins or orbitals brings, so the crystal may be unstable against one.", "The values with spin–orbit coupling rest on a further run, with no atom moved and the spins started along c. All the others leave it out. In our tests on six compounds, our DFT code and VASP differed by 0.01 eV per atom on average in the coupling's effect on the formation energy.", "The hull is built from a list of measured and predicted phases of these elements, in the same method. Most of those were relaxed by a learned potential and then loosely by DFT, which in a few left the potential's cell as it was.", "The energies of the metals with a U, and of O₂, F₂ and Cl₂, each have a shift that is fitted to measured formation enthalpies.", "A label such as Cl1 counts that element's sites, in the structure's order.", "The formation energy is relative to bcc Rb, hcp Tl, Fe's fitted energy and Cl₂'s fitted energy.", "Our list of phases has no other structure of this formula, so none was compared.", "Its gap is called direct or indirect in the zone of the magnetic cell, which is twice as large as the crystal's primitive cell and folds its bands.", "In our tests on five chlorides and bromides, the gap in r²SCAN with a U was up to 1.5 eV too narrow.", "r²SCAN+U+rVV10 can choose the wrong magnetic order, or give one to a crystal that really has none.", "With a U, an order of the d orbitals can distort a crystal far more than it really does."], "caution": "Some of these results are doubtful; see the notes after them.", "values": {"formation_energy_eV_per_atom": -1.481, "energy_above_hull_meV_per_atom": 51, "band_gap_eV": 2.93, "gap_is_direct": false, "least_direct_gap_eV": 2.96, "density_g_per_cm3": 3.97, "volume_Å3_per_atom": 29.1, "magnetic_order": "antiferromagnetic", "kind_of_order_is_decided_in_this_method": true, "net_moment_μB_per_formula_unit": 0.0, "formation_energy_with_spin_orbit_eV_per_atom": -1.454, "band_gap_with_spin_orbit_eV": 2.92, "dimensions_of_bonding": 3, "is_polar": false, "nearest_neighbours_Å": {"Fe–Cl": 2.28, "Tl–Cl": 3.16, "Rb–Cl": 3.21}, "neighbours": {"Rb": "9 Cl at 3.21 to 3.74 Å and 1 Fe at 3.73 Å", "Tl": "7 Cl at 3.16 to 3.41 Å [1 more Cl at 3.80 Å]", "Fe": "4 Cl at 2.28 to 2.33 Å [FeCl₄ tetrahedron, angles 101 to 119°]", "Cl1 and Cl2": "1 Fe at 2.30 to 2.32 Å, 2 Tl at 3.16 to 3.34 Å and 2 Rb at 3.27 to 3.48 Å", "Cl3": "1 Fe at 2.33 Å, 4 Rb at 3.37 to 3.74 Å and 1 Tl at 3.39 Å", "Cl4": "1 Fe at 2.28 Å, 2 Tl at 3.16 and 3.41 Å and 1 Rb at 3.21 Å"}, "shortest_distances_of_other_pairs_Å": {"Tl–Fe": 3.83}, "lowest_mixture_of_other_formulas": [{"formula": "RbFeCl3", "space_group": "C2/c", "share_of_atoms": 0.714, "formation_energy_eV_per_atom": -1.681, "structure_is_from": "the Materials Project"}, {"formula": "TlCl", "space_group": "Pm-3m", "share_of_atoms": 0.286, "formation_energy_eV_per_atom": -1.158, "structure_is_from": "the Materials Project"}], "energy_above_that_mixture_meV_per_atom": 51}, "structure": {"cell": {"a": 6.801, "b": 7.006, "c": 9.112, "alpha": 90.89, "beta": 110.19, "gamma": 90.76}, "sites": [["Rb", "2i", 0.1927, 0.2507, 0.0313], ["Tl", "2i", 0.3014, 0.2464, 0.5842], ["Fe", "2i", 0.2046, 0.7446, 0.7711], ["Cl", "2i", 0.0208, 0.9991, 0.2925], ["Cl", "2i", 0.0315, 0.5084, 0.2914], ["Cl", "2i", 0.3554, 0.742, 0.0428], ["Cl", "2i", 0.4324, 0.7783, 0.639]], "relaxed_in": "r²SCAN+U+rVV10 (U = 2.5 eV on Fe)", "before_relaxation": {"source": "a calculated one from the Alexandria database", "space_group": "P2_1/m", "cell": {"a": 7.273, "b": 7.216, "c": 9.136, "beta": 108.25}, "sites": [["Rb", "2e", 0.2106, 0.25, 0.0443], ["Tl", "2e", 0.2722, 0.25, 0.5653], ["Fe", "2e", 0.7776, 0.25, 0.2127], ["Cl", "2e", 0.5774, 0.25, 0.3615], ["Cl", "2e", 0.6265, 0.25, 0.9519], ["Cl", "4f", 0.0097, 0.5038, 0.7248]]}}, "notes_on_the_results": {"notes": ["The lowest orders that were compared lie within 1 meV per magnetic atom of each other, so in this method the crystal would order only below about 10 K, if at all, unless other pairs of spins couple more strongly.", "The crystal's relaxation began in space group P2_1/m with 14 atoms in the primitive cell, and didn't keep that symmetry.", "Through its 7 Cl, Tl shares edges with 3 Tl and 2 Fe, and corners with 3 Fe. Through its 4 Cl, Fe shares edges with 2 Tl, and corners with 3 Tl. That count leaves out Rb.", "Occupations of the d shells' natural orbitals, out of 1 for each spin, with U = 2.5 eV on Fe: Fe, majority 1.00 × 2, 0.99 × 3 and minority 0.99, 0.11, 0.10, 0.07, 0.05.", "The electrons with a U may settle in several states, and this is the lowest that a search found in this cell. The orbitals with a U have less symmetry than the starting structure, and the atoms were free to follow."]}, "run_times": {"relaxation_and_ground_state": ["The learned potential PET-OMat, first guess at the structure, which DFT may not use (14 atoms): 9 s on 4 vCPUs (Intel Xeon).", "Our DFT code, r²SCAN+U+rVV10 single point, 3 runs (14 atoms): from 13 s (18 k-points, light settings) to 42 s (24 k-points, spin-polarised) on 4 vCPUs (Intel Xeon), summing to 79 s.", "Our DFT code, r²SCAN+U+rVV10 single point, 33 runs (spin-polarised): from 7 s (14 atoms, 24 k-points) to 57 s (28 atoms, 12 k-points, light settings) on 16 vCPUs, summing to 8.2 min.", "Our DFT code, r²SCAN+U+rVV10 search for the lowest filling of the orbitals, 2 runs (14 atoms, spin-polarised, light settings): 2.2 min (8 k-points) and 4.3 min (6 k-points) on 4 vCPUs (Intel Xeon).", "Our DFT code, r²SCAN+U+rVV10 search for the lowest filling of the orbitals (28 atoms, 8 k-points, spin-polarised, light settings): 64 s on 16 vCPUs (Intel Xeon).", "Our DFT code, r²SCAN+U+rVV10 relaxation, 6 runs (spin-polarised): from 19 s (14 atoms, 24 k-points, 2 steps) to 89 s (28 atoms, 48 k-points, 2 steps) on 16 vCPUs (Intel Xeon), summing to 4.7 min.", "Our DFT code, r²SCAN+U+rVV10 single point with band energies, 3 runs (28 atoms, spin-polarised): from 19 s (12 k-points, bands at 14 k-points) to 3.0 min (48 k-points, bands at 31 k-points) on 16 vCPUs, summing to 6.0 min.", "Our DFT code, r²SCAN+U+rVV10+SOC single point with band energies (28 atoms, 12 k-points, bands at 14 k-points): 82 s on 16 vCPUs (Intel Xeon).", "Together these used 6.2 vCPU-hours."]}}